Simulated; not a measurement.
{"fragment": "Cl", "formula": "Cl", "covered_by": "I*, 8 in the cell, or 5.9 a nm²", "face": "Mo₃Si(110)", "about": "Part of a network of reactions for the thermal atomic layer deposition of Mo3Si on itself. The slab was cut from the crystal at rev-vdW-DF2's lattice (a = 4.891 Å), and is 6.7 Å thick, with its lowest 44% of atoms held and Si outermost. In rev-vdW-DF2 it had the lowest surface energy of 15 endings of 5 low-index faces that aren't polar, each in its smallest cell, at chemical potentials midway between those of the film's equilibria with its two neighbouring solids. In rev-vdW-DF2's tests of this slab with Cl, CO and an adatom, a finer k-mesh than the energies' moved an energy of adsorption by up to 0.008 eV (0.5%), a wider cell (where the site was the same) by 0.005 eV (0.3%), and more held layers by 0.05 eV (3.1%), where the percentages are of those energies' mean size.", "method": "Plane-wave PAW DFT in our DFT code. rev-vdW-DF2 made the structures and vibrations, from starts that learned potentials proposed, and r²SCAN+rVV10, optB88-vdW and RPBE are single points on those structures. optB88-vdW is close kin to rev-vdW-DF2, so their agreement shows little. RPBE has no dispersion, so it binds large fragments too weakly, to the slab and to each other. A star marks what is adsorbed. Energies are electronic, with no zero-point energy unless they say so. PET-MAD ran with D3 dispersion. The slab is Mo48Si24, with its lowest 32 atoms held, in a cell of 1.35 nm² by 22.5 Å, with a dipole correction. Its k-mesh is 2×2 shifted for structures and 3×3 shifted for energies, which are extrapolated from a Gaussian smearing of 0.2 eV. Each energy had a search for lower electronic states. rev-vdW-DF2's also tested for a magnet, and the other methods have spin only where it found one. In a bond or a structure the slab's atoms are marked (s) and the layer's (l), and z is from the slab's highest atom under the layer alone. Atoms count as bonded within 1.22 times the sum of their covalent radii plus 0.1 Å, and hollows of different stacking aren't told apart. Wavenumbers are with the slab held still, so by the reduced mass the stretch of a bond to one of its atoms is too low, by up to about half where that atom is much the lighter. The layer is held still too, so the stretch of a heavy atom's bond to one of its light atoms can be several times too low. The layer's copies are spectators, and whatever the equation names is added to them. Every structure has that same count, which stay whole on the slab but are arranged anew, and its energy is taken against the layer alone, as its own search arranged it, which needn't be the lowest way. What is added can squeeze the spectators into the rest of a small cell, which can cost more than on a wide face at this coverage. Only a metal atom that is added, bare or in a complex, may bond to spectators, and not if one of its ligands is their like. Any other bond to one counts as another species, and so as another step. Whether such a layer would form, or last at a process's temperature, isn't tested here.", "the_layer_alone_in_rev-vdW-DF2": {"copies_by_their_bonds": {"I to 1 Mo and 1 Si": 8}}, "known_errors": ["Against 9 binding energies of H, O and small molecules on Ru, Rh and Ir, derived from measurements, the mean absolute error was 0.33 eV (29% of the mean size) in rev-vdW-DF2, 0.49 (43%) in r²SCAN+rVV10, 0.33 (29%) in optB88-vdW and 0.29 (25%) in RPBE. In rev-vdW-DF2, all of them were too strong. RPBE's error is mostly that of NH₃ and two alkanes, which it binds too weakly or not at all. In rev-vdW-DF2, 7 differences between them of over 0.2 eV (0.61 on average) were 25% off, and 100% had the right sign. So rev-vdW-DF2 missed our pass mark (0.2 eV and 25%, with differences under 50% off and 85% right in sign). Trends between faces are barely tested. No measured case had a halogen, a precursor or a large ligand, or was on Mo or a compound.", "That check is of clean faces. Among spectators only two values were checked, water's binding among O on Ru and CO's barrier to burning among O on Rh (with 0.44 of a layer, against the measured 0.5), and the mean absolute error was 0.18 eV (20% of the mean size) in rev-vdW-DF2, 0.33 (37%) in r²SCAN+rVV10, 0.18 (21%) in optB88-vdW and 0.27 (30%) in RPBE. These are too few for a pass.", "A lower arrangement may exist. A fragment that is no step's reactant has seldom had such a start.", "Of 161 random states and tops on covered faces, a search twice as long from another seed found one lower by over 0.1 eV for 29 (18%), by 1.12 eV at most, and only a higher one for 25. It found one for 1 of the 2 that had none.", "In 14 random cases with no spin in the narrower cells, VASP's r²SCAN+rVV10 gave the saddles' heights over their two ends within 0.008 eV of this program's on average (1.0% of their mean size), and 0.04 eV at worst."], "search": "The learned potential PET-MAD relaxed 60 starts, and then 32 changes to the lowest. Some were set aside, as it bonded to a spectator (4 starts). Another learned potential relaxed the lowest again. DFT relaxed 4 of the proposed structures.", "reaction": "Cl(g) → Cl*", "its_energy_eV": {"covered": {"rev-vdW-DF2": -2.48, "r²SCAN+rVV10": -2.45, "optB88-vdW": -2.44, "RPBE": -1.76, "range": "0.72 eV, 32% of their mean size (0.04 eV without RPBE)", "signs": "agree"}, "clean": {"rev-vdW-DF2": -3.34, "r²SCAN+rVV10": -3.35, "optB88-vdW": -3.31, "RPBE": -2.87}}, "rise_from_the_clean_face_eV": {"rev-vdW-DF2": 0.86, "r²SCAN+rVV10": 0.9, "optB88-vdW": 0.88, "RPBE": 1.11, "range": "0.25 eV, 27% of their mean size (0.04 eV without RPBE)", "signs": "agree"}, "in_rev-vdW-DF2": {"bonded": "Cl to 1 Si", "bonded_on_the_clean_face": "Cl to 1 Mo and 1 Si", "bonds_to_the_slab_Å": {"Cl1–Si(s)": [2.15]}, "bader_charge_e": -0.74, "work_function_eV": {"the_layer_alone": 4.83, "with_it": 4.94}, "to_the_nearest_spectators_Å": ["Cl1–I(l) 3.30", "Cl1–I(l) 3.41", "Cl1–I(l) 3.48"], "structure_Å": "Cl1 0.00 0.00 2.30; Si(s) -0.18 -0.21 0.17; I(l) 2.57 -2.05 2.01; I(l) -2.90 1.76 2.07; I(l) 1.27 3.23 2.10"}, "run_times": ["a search for a fragment's layers with the learned potential PET-MAD (84 atoms): 1,198 s on 16 vCPUs (AMD EPYC).", "anneals by molecular dynamics, and relaxations with a learned potential, and not DFT (80 atoms): 90 s on one shared H100.", "relaxations with a learned potential, and not DFT, 2 runs (80 to 81 atoms): 1 s each on one shared H100.", "rev-vdW-DF2 relaxation of a slab in our DFT code, 7 runs (80 to 81 atoms): 51 to 178 s each on 16 vCPUs (AMD EPYC, Intel Xeon).", "rev-vdW-DF2 single point on a slab in our DFT code, with a search for lower electronic states, 4 runs (80 to 81 atoms): 39 to 513 s each on 16 vCPUs (AMD EPYC, Intel Xeon).", "a search for a fragment's poses with the learned potential PET-MAD (73 atoms): 57 s on 16 vCPUs (AMD EPYC).", "a search for a fragment's poses among spectators with the learned potential PET-MAD (81 atoms): 197 s on 16 vCPUs (AMD EPYC).", "r²SCAN+rVV10 single point on a slab in our DFT code, with a search for lower electronic states, 2 runs (80 to 81 atoms): 162 to 170 s each on 16 vCPUs (AMD EPYC).", "optB88-vdW single point on a slab in our DFT code, with a search for lower electronic states, 2 runs (80 to 81 atoms): 84 to 96 s each on 16 vCPUs (AMD EPYC).", "RPBE single point on a slab in our DFT code, with a search for lower electronic states, 2 runs (80 to 81 atoms): 40 to 51 s each on 16 vCPUs (AMD EPYC).", "rev-vdW-DF2 force constants of an adsorbate by finite differences in our DFT code (81 atoms): 99 s on 16 vCPUs (AMD EPYC)."]}